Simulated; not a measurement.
{"formula": "Ta3TeCl7", "space_group": "P-3m1", "property": "relaxed structure and formation energy", "method": {"name": "r²SCAN+rVV10", "program": "dft", "known_error": "On layered crystals in our tests, it missed measured formation enthalpies by 0.08 eV per atom and volumes by 1.9% on average. Its competing phases and elements may have used any of our builds. Put on one zero, their energies agreed within 0.13 meV per atom in nine of ten, but about one magnetic run in fifty ended in another state."}, "notes": ["A learned potential took the relaxation's first steps, and DFT finished it. No distortion of lower symmetry was looked for, except any that an order of spins or orbitals brings, so the crystal may be unstable against one.", "The values with spin–orbit coupling rest on a further run, with no atom moved. All the others leave it out.", "The hull is built from a list of measured and predicted phases of these elements, in the same method. Most of those were relaxed by a learned potential and then loosely by DFT, which in a few left the potential's cell as it was.", "In our tests the cohesive energies of 22 transition metals missed by 0.4 eV per atom on average, and a compound carries its elements' errors in proportion.", "A label such as Cl1 counts that element's sites, in the structure's order.", "The formation energy is relative to bcc Ta, trigonal Te and Cl₂ molecules."], "caution": "Some of these results are doubtful; see the notes after them.", "values": {"formation_energy_eV_per_atom": -1.455, "energy_above_hull_meV_per_atom": 0, "cohesive_energy_eV_per_atom": 4.79, "band_gap_eV": 0.92, "gap_is_direct": true, "least_direct_gap_eV": 0.92, "density_g_per_cm3": 5.91, "volume_Å3_per_atom": 23.48, "magnetic_order": "none", "formation_energy_with_spin_orbit_eV_per_atom": -1.45, "band_gap_with_spin_orbit_eV": 0.93, "least_direct_gap_with_spin_orbit_eV": 0.93, "dimensions_of_bonding": 2, "is_polar": false, "nearest_neighbours_Å": {"Ta–Cl": 2.42, "Ta–Te": 2.71}, "neighbours": {"Ta": "5 Cl (2 at 2.42, 2 at 2.51 and 1 at 2.68 Å), 1 Te at 2.71 Å and 2 Ta at 2.85 Å [TaCl₅Te octahedron, uneven bonds, angles 79 to 111°]", "Te": "3 Ta at 2.71 Å", "Cl1": "3 Ta at 2.68 Å", "Cl2": "2 Ta at 2.51 Å (106° apart)", "Cl3": "2 Ta at 2.42 Å (72° apart)"}, "lowest_mixture_of_other_formulas": [{"formula": "Ta2Cl5", "space_group": "Ia-3d", "share_of_atoms": 0.859, "formation_energy_eV_per_atom": -1.591, "structure_is_from": "the Materials Project"}, {"formula": "TaTe4", "space_group": "P4/ncc", "share_of_atoms": 0.114, "formation_energy_eV_per_atom": -0.297, "structure_is_from": "the Materials Project"}, {"formula": "TaCl5", "space_group": "C2/m", "share_of_atoms": 0.027, "formation_energy_eV_per_atom": -1.654, "structure_is_from": "the Materials Project"}], "energy_above_that_mixture_meV_per_atom": -9}, "structure": {"cell": {"a": 6.855, "c": 12.694}, "sites": [["Ta", "6i", 0.472, 0.528, 0.2397], ["Te", "2d", "1/3", "2/3", 0.4093], ["Cl", "2d", "1/3", "2/3", 0.8674], ["Cl", "6i", 0.1655, 0.8345, 0.6617], ["Cl", "6i", 0.1677, 0.8323, 0.1149]], "relaxed_in": "r²SCAN+rVV10", "before_relaxation": {"source": "a guess, made by putting other elements into another crystal's structure, and relaxing or resizing it with learned potentials", "space_group": "P-3m1", "cell": {"a": 6.938, "c": 13.641}, "sites": [["Ta", "6i", 0.4695, 0.5305, 0.2449], ["Te", "2d", "1/3", "2/3", 0.4032], ["Cl", "2d", "1/3", "2/3", 0.8531], ["Cl", "6i", 0.1663, 0.8337, 0.6654], ["Cl", "6i", 0.1703, 0.8297, 0.1273]]}}, "notes_on_the_results": {"notes": ["Through its 1 Te and 5 Cl, Ta shares edges with 4 Ta.", "The strongest bonds, judged by their lengths, form layers, and the shortest contact between those is Cl–Cl at 3.53 Å.", "Learned potentials relaxed some other structures of this formula and put them higher, and DFT didn't calculate them, so one may still be lower.", "No lower state came from starting with parallel or opposed spins.", "The band gap is direct, at M.", "At its size, the gap in r²SCAN+rVV10 is typically 20 to 40% too narrow, by our tests, and can be under half the real one."]}, "run_times": {"relaxation_and_ground_state": ["The learned potential PET-MAD, first guess at the structure, which DFT may not use (22 atoms): 8 s on 4 vCPUs (Intel Xeon).", "r²SCAN+rVV10 single point, 3 runs (22 atoms): from 5 s (36 k-points, spin-polarised) to 49 s (36 k-points, spin-polarised, light settings) on 16 vCPUs, summing to 68 s.", "r²SCAN+rVV10 single point, 2 runs (22 atoms, 36 k-points): 10 s (light settings) and 12 s on 4 vCPUs (Intel Xeon).", "r²SCAN+rVV10 relaxation, 2 runs (22 atoms): 5 s (108 k-points, 2 steps) and 23 s (75 k-points, 7 steps) on 16 vCPUs.", "r²SCAN+rVV10 single point with band energies, 3 runs (22 atoms, 75 k-points): from 9 s (bands at 11 k-points) to 18 s (bands at 51 k-points) on 16 vCPUs (Intel Xeon), summing to 39 s.", "r²SCAN+rVV10+SOC single point with band energies (22 atoms, 36 k-points, bands at 7 k-points): 19 s on 16 vCPUs (Intel Xeon).", "Together these used 43 vCPU-minutes."]}}